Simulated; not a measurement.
{"formula": "CsNaPdSb2", "space_group": "Cmcm", "property": "orbital make-up of the electronic states", "method": {"name": "r²SCAN+rVV10, with Löwdin's projections of the states", "program": "our DFT code", "known_error": "In our tests on 61 crystals, our DFT code and VASP agreed within 0.05 eV on a centre and 1 point on a share nine times in ten, but another choice of orbitals often changes a share by 10 to 60% of itself, and typically moves a centre by 0.1 eV, or by 0.3 for an early metal's d and 0.7 for a metal's p."}, "notes": ["Our DFT code projects the states on free atoms' orbitals, made orthogonal by Löwdin's method, and our own script averages over energy, so counts and shares are approximate.", "A shell's centre is the mean energy of the middle 80% of its filled states, over all its element's atoms, and its marks are the means around their 10% and 90% points. Its count includes its share of the bonds, so a formally empty shell has one too.", "Energies are from the valence-band top, and states are counted down to −12 eV, or −17 for Cs 5p, Sb 5s and Sb 5p. A shell may have gaps between its marks, so its centre is a mean and needn't be a level. Weight in a distant band can pull a mark far out, and the centre too.", "The shares of the highest filled and the lowest empty state are means over any states that are degenerate with them. Those within 0.3 eV can differ, since a flatter band nearby can outweigh that state.", "The rest of the states lies in shells that aren't named, such as most elements' outer s, or in no orbital, as between the atoms. Most metals' empty p shells aren't projected on, so their neighbours' counts and shares take in part of that weight.", "The empty d shell of Cs isn't projected on, so the other atoms' shares take in part of that weight.", "These states are calculated without spin–orbit coupling, which would split Cs 5p and Sb 5p.", "The remaining notes are on the crystal's structure and ground state.", "Without spin–orbit coupling, a narrow gap in r²SCAN+rVV10 of a compound of Sb, Te, Hg or Tl can be too wide as well as too narrow."], "structure": {"cell": {"a": 7.445, "b": 13.508, "c": 6.239}, "sites": [["Cs", "4c", 0, 0.3972, 0.25], ["Na", "4c", 0, 0.8105, 0.25], ["Pd", "4a", 0, 0, 0], ["Sb", "8g", 0.187, 0.1227, 0.25]], "relaxed_in": "r²SCAN+rVV10", "starting_structure": "a calculated one, made by putting other elements into a structure from the Materials Project or the Crystallography Open Database and relaxing it with the learned potential PET-OMat"}, "values": {"filled_shells": {"Cs 5p": {"electrons_per_atom": 6.0, "centre_eV": -9.24, "lower_mark_eV": -9.6, "upper_mark_eV": -8.7}, "Pd 4d": {"electrons_per_atom": 9.4, "centre_eV": -2.48, "lower_mark_eV": -3.8, "upper_mark_eV": -1.0}, "Sb 5s": {"electrons_per_atom": 1.7, "centre_eV": -8.88, "lower_mark_eV": -10.8, "upper_mark_eV": -5.4}, "Sb 5p": {"electrons_per_atom": 3.8, "centre_eV": -2.05, "lower_mark_eV": -4.9, "upper_mark_eV": -0.4}}, "shares_within_0.3_eV_of_the_valence_band_top_percent": {"Sb 5p": 59, "Pd 4d": 33, "the rest": 7}, "shares_within_0.3_eV_of_the_conduction_band_bottom_percent": {"Sb 5p": 75, "Pd 4d": 9, "Sb 5s": 2, "the rest": 14}, "shares_of_the_highest_filled_state_percent": {"Pd 4d": 64, "Sb 5p": 28, "the rest": 8}, "shares_of_the_lowest_empty_state_percent": {"Sb 5p": 76, "Pd 4d": 5, "Sb 5s": 2, "the rest": 16}}, "ground_state": {"method": "r²SCAN+rVV10", "program": "our DFT code", "energy_above_hull_meV_per_atom": 6, "magnetic_order": "none"}, "notes_on_the_results": {"notes": ["The highest energy at which Cs 5p holds most of the states is −8.88 eV, and the next band begins 0.85 eV above that."]}, "run_times": {"this_property": ["Our DFT code, r²SCAN+rVV10 single point with density of states (10 atoms, 5×5×5 k-mesh, 9×9×9 k-mesh for the density of states): 37 s on 16 vCPUs (Intel Xeon)."]}}